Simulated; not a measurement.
{"formula": "RbCoCr2O8", "space_group": "P-1", "property": "electric field gradients and quadrupole couplings", "method": {"name": "r²SCAN+U (U = 2.3 eV on Co and 1 eV on Cr)", "program": "dft", "known_error": "In our tests on 74 crystals, none a known magnet or with a U, 83 quadrupole couplings lay typically 10% from the measured ones, but small ones can be far off, and in four salts with nearly degenerate d orbitals Fe's Mössbauer splittings were mostly 1.6 to 3 times too large."}, "notes": ["The gradients are for atoms at rest. Vzz is the tensor's principal value of largest size. A coupling is the size of eQVzz/h, for the isotope's tabulated quadrupole moment Q (Stone, IAEA, INDC(NDS)-0833, 2021). A site's number counts its element's sites in the structure's order.", "The remaining notes are on the crystal's structure and ground state.", "In a compound of low-spin Fe, Co or Ni without moments, the gap in r²SCAN+U can be too wide as well as too narrow."], "caution": "Some of these results are doubtful; see the notes after them.", "structure": {"cell": {"a": 4.848, "b": 5.136, "c": 8.354, "alpha": 71.2, "beta": 77.2, "gamma": 62.82}, "sites": [["Rb", "1a", 0, 0, 0], ["Co", "1h", 0.5, 0.5, 0.5], ["Cr", "2i", 0.1708, 0.2284, 0.3133], ["O", "2i", 0.212, 0.559, 0.693], ["O", "2i", 0.2345, 0.8647, 0.3619], ["O", "2i", 0.3063, 0.2985, 0.4496], ["O", "2i", 0.3252, 0.3143, 0.1253]], "relaxed_in": "r²SCAN+U (U = 2.3 eV on Co and 1 eV on Cr)", "starting_structure": "a calculated one from the Open Quantum Materials Database"}, "values": {"sites": {"Rb": {"Vzz_1e21_V_per_m2": -3.41, "asymmetry": 0.36, "isotope": "87Rb", "quadrupole_coupling_size_MHz": 11.0, "highest_NQR_line_MHz": 5.62}, "Co": {"Vzz_1e21_V_per_m2": -1.85, "asymmetry": 0.64, "Vzz_axis": "towards a neighbouring O", "isotope": "59Co", "quadrupole_coupling_size_MHz": 18.8, "highest_NQR_line_MHz": 3.85}, "Cr": {"Vzz_1e21_V_per_m2": 1.55, "asymmetry": 0.97, "isotope": "53Cr", "quadrupole_coupling_size_MHz": 5.62, "highest_NQR_line_MHz": 3.22}, "O1": {"Vzz_1e21_V_per_m2": 6.3, "asymmetry": 0.34, "isotope": "17O", "quadrupole_coupling_size_MHz": 3.9, "highest_NQR_line_MHz": 1.14}, "O2": {"Vzz_1e21_V_per_m2": 7.09, "asymmetry": 0.56, "isotope": "17O", "quadrupole_coupling_size_MHz": 4.39, "highest_NQR_line_MHz": 1.25}, "O3": {"Vzz_1e21_V_per_m2": 5.45, "asymmetry": 0.77, "isotope": "17O", "quadrupole_coupling_size_MHz": 3.37, "highest_NQR_line_MHz": 0.927}, "O4": {"Vzz_1e21_V_per_m2": 2.15, "asymmetry": 0.91, "isotope": "17O", "quadrupole_coupling_size_MHz": 1.33, "highest_NQR_line_MHz": 0.358}}}, "ground_state": {"method": "r²SCAN+U", "program": "dft", "energy_above_hull_meV_per_atom": 37, "magnetic_order": "none"}, "notes_on_the_results": {"notes": ["By Löwdin's projections, Co's d orbitals hold 7.18 electrons, and dxy + dx²−y² − (dxz + dyz)/2 − dz² is −0.05, with z along the axis of Vzz. These counts move charge from anions to cations, so they compare only between sites with like neighbours, and to about 0.03 electron. A positive imbalance makes Vzz more positive, but uneven p orbitals, which aren't counted, often outweigh it.", "Where the asymmetry is near 1, Vzz's sign and axis say little."]}, "run_times": {"this_property": ["r²SCAN+U single point with electric field gradients (12 atoms, 224 k-points): 16 s on 16 vCPUs (Intel Xeon).", "r²SCAN+U single point (12 atoms, 224 k-points): 29 s on 16 vCPUs (Intel Xeon).", "Together these used 12 vCPU-minutes."]}}